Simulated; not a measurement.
{"formula": "Ca5MgSe6", "space_group": "C2/m", "property": "Bader charges", "method": {"name": "r²SCAN+rVV10, with Bader's analysis of the density", "program": "our DFT code", "known_error": "In our tests on over 100 crystals, our DFT code's and VASP's mean charges of an element differed by 0.01 e in the median, and by about 0.3 e at most, in perchlorates, where our DFT code's match a calculation with all the electrons."}, "notes": ["A Bader charge is not an oxidation state: in a salt it's usually smaller, and in an alloy it also counts how the atoms share the space.", "Our own script averages the atoms' charges, and gives any maximum of the density on a bond between two like atoms of a non-metal or metalloid to those atoms.", "The remaining notes are on the crystal's structure and ground state.", "The gap in r²SCAN+rVV10 is typically 20 to 30% too narrow, by our tests."], "structure": {"cell": {"a": 7.151, "b": 12.388, "c": 7.148, "beta": 109.49}, "sites": [["Ca", "2a", 0, 0, 0], ["Ca", "4g", 0, 0.3319, 0], ["Ca", "4h", 0, 0.1663, 0.5], ["Mg", "2d", 0, 0.5, 0.5], ["Se", "4i", 0.2591, 0, 0.7428], ["Se", "8j", 0.2426, 0.3386, 0.7437]], "relaxed_in": "r²SCAN+rVV10", "starting_structure": "a calculated one from the Alexandria database"}, "values": {"mean_charges_e": {"Ca": 1.49, "Mg": 1.69, "Se": -1.53}, "mean_basin_volumes_Å3": {"Ca": 13.6, "Mg": 6.6, "Se": 37.3}}, "ground_state": {"method": "r²SCAN+rVV10", "program": "our DFT code", "energy_above_hull_meV_per_atom": 19, "magnetic_order": "none"}, "run_times": {"this_property": ["Our DFT code, r²SCAN+rVV10 single point with Bader charges (12 atoms, 135 k-points): 14 s on 16 vCPUs (AMD EPYC)."]}}